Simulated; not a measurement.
{"formula": "AgNbTe2", "space_group": "Cm", "property": "plasma frequency and Fermi velocity", "method": {"name": "r²SCAN+rVV10", "program": "The DFT code and BoltzTraP2 26.3.1", "known_error": "In our tests on 28 metals, its plasma frequencies missed the measured ones by 13% in the median and were mostly too high, most of all in the magnets Fe and FeSn, at 1.7 and 2.6 times the measured."}, "notes": ["BoltzTraP2 interpolated the bands from 2240 irreducible k-points. The sums over the Fermi surface are at 300 K, without spin–orbit coupling. The plasma frequency is Drude's, unscreened. All electrons are taken to have one mean free path λ, which isn't calculated. Correlations that make electrons heavier are left out.", "The remaining notes are on the crystal's structure and ground state.", "r²SCAN+rVV10 puts Cu's and Ag's filled d levels too high, so such a compound's gap is typically 0.6 to 1.1 eV too narrow, and can close."], "structure": {"cell": {"a": 16.88, "b": 3.675, "c": 6.677, "beta": 108.75}, "sites": [["Ag", "2a", 0, 0, 0], ["Ag", "2a", 0.0146, 0, 0.5909], ["Nb", "2a", 0.2376, 0, 0.6185], ["Nb", "2a", 0.7506, 0, 0.2671], ["Te", "2a", 0.1571, 0, 0.9513], ["Te", "2a", 0.3732, 0, 0.4751], ["Te", "2a", 0.6115, 0, 0.3986], ["Te", "2a", 0.8343, 0, 0.9412]], "relaxed_in": "r²SCAN+rVV10", "starting_structure": "a calculated one from the Alexandria database"}, "values": {"plasma_frequency_eV": 1.66, "rms_fermi_velocity_1e5_m_per_s": 3.31, "resistivity_times_mean_free_path_1e-16_ohm_m2": 64.8, "lowest_plasma_frequency_eV": 0.87, "highest_plasma_frequency_eV": 2.32, "resistivity_times_mean_free_path_along_best_axis_1e-16_ohm_m2": 38.6, "resistivity_times_mean_free_path_along_worst_axis_1e-16_ohm_m2": 171}, "ground_state": {"method": "r²SCAN+rVV10", "program": "dft", "energy_above_hull_meV_per_atom": 93, "magnetic_order": "none"}, "notes_on_the_results": {"notes": ["The plasma frequency is 2.32 eV along b, 1.46 at 18° from the normal to the ab plane and 0.87 at 18° from a, with a root mean square of 1.66. On their own k-mesh, these sums have 0.24 states per eV and atom at the Fermi level.", "The resistivity times λ is 38.6 × 10⁻¹⁶ Ω m² along b, 68.7 at 15° from the normal to the ab plane and 171 at 15° from a, with a harmonic mean of 64.8."]}, "run_times": {"this_property": ["r²SCAN+rVV10 single point with band energies, 8 runs (8 atoms, 240 k-points): from 9 s (bands at 112 k-points) to 64 s (bands at 1,120 k-points) on 16 vCPUs, summing to 4.2 min.", "BoltzTraP2, band interpolation and Boltzmann transport, 4 runs (8 atoms, 3 bands): from 3 s (112 irreducible k-points) to 19 s (2,240 irreducible k-points) on 4 vCPUs (AMD EPYC), summing to 30 s.", "Together these used 69 vCPU-minutes."]}}